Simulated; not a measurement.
{"step": "CH3OH* → CH3O* + H*", "face": "HfN(100)", "about": "Part of a network of reactions for the thermal atomic layer deposition of HfN on itself. The slab was cut from the crystal at rev-vdW-DF2's lattice (a = 4.529 Å), and is 6.9 Å thick, with its lowest 50% of atoms held and Hf and N outermost. In rev-vdW-DF2 it had the lowest surface energy of 6 endings with the film's own formula, of 6 low-index faces that aren't polar, each in its smallest cell. In rev-vdW-DF2's tests of this slab with Cl, CO and an adatom, a finer k-mesh than the energies' moved an energy of adsorption by up to 0.02 eV (1.1%), a wider cell (where the site was the same) by 0.01 eV (0.6%), and more held layers by 0.07 eV (3.0%), where the percentages are of those energies' mean size. Its low work function can bring the program's warning of density in the vacuum, but 7.5 Å more vacuum moved the energies of NH₃, NH₂ and Br by at most 0.001 eV (0.1% of their binding). Vibrations are taken on a rigid slab, so by the reduced mass the stretch of a bond to one of its N, other than H's, can be a quarter or more too low.", "method": "Plane-wave PAW DFT in our DFT code. rev-vdW-DF2 made the structures and vibrations, from starts that learned potentials proposed, and r²SCAN+rVV10, optB88-vdW and RPBE are single points on those structures. optB88-vdW is close kin to rev-vdW-DF2, so their agreement shows little, and RPBE has no dispersion, so it binds large fragments too weakly. A star marks what is adsorbed. Each fragment is alone in its cell on a clean face, where a film that grows is crowded and rough. Energies are electronic, with no zero-point energy unless they say so. The slab is Hf40N40, with its lowest 40 atoms held, in a cell of 1.03 nm² by 25 Å, with a dipole correction. Its k-mesh is 2×2 shifted for structures and 3×3 for energies, which are extrapolated from a Gaussian smearing of 0.2 eV. Each energy had a search for lower electronic states. rev-vdW-DF2's also tested for a magnet, and the other methods have spin only where it found one. Wavenumbers are with the slab held still, so by the reduced mass the stretch of a bond to one of its atoms is too low, by up to about half where that atom is much the lighter. Reactants and products are each at their lowest found, and apart, from runs that aren't among those timed here. Free molecules and solids were relaxed in rev-vdW-DF2 too, in cells and meshes of their own, and each method has one cutoff for them and the slab. Atoms count as bonded within 1.22 times the sum of their covalent radii plus 0.1 Å, and hollows of different stacking aren't told apart.", "search": "The learned potential PET-MAD began 18 scans and 40 guesses with the bonds half made, and refined the lowest, which it also tried at 24 other places. Another learned potential climbed from 32 copies of the lowest tops. DFT tried 1 of the lowest paths, and a lower one may exist. Moves between sites and conformers are taken to be faster than the step. One calculator jumped between all these structures, which is the likely cause of any warning on its trajectory's energy.", "known_errors": ["Against 15 barriers of small molecules on Ru, Rh, Ir and NiAl, derived from measurements (three are those of functionals that match molecular beams, one of them RPBE), the mean absolute error was 0.41 eV (46% of the mean size) in rev-vdW-DF2, 0.50 (55%) in r²SCAN+rVV10, 0.35 (39%) in optB88-vdW and 0.16 (18%) in RPBE. On average rev-vdW-DF2 put the 7 from the gas 0.56 eV (77%) too low, the 5 splittings on the surface 0.29 eV (31%) too low and the 3 recombinations 0.28 eV (22%) too high. In rev-vdW-DF2, 29 differences between them of over 0.2 eV (0.87 on average) were 58% off, and 86% had the right sign. So rev-vdW-DF2 missed our pass mark (0.2 eV and 25%, with differences under 50% off and 85% right in sign). RPBE met it. Trends between faces are barely tested. No measured case had a halogen, a precursor or a large ligand, or was on Mo or a silicide.", "A random 162 steps were searched again on PET-MAD alone, about three times as hard and from another seed. In rev-vdW-DF2 its top was over 0.1 eV lower (about 14% of a typical barrier) in 24, and that much higher in 11. Only 10 of the lower ones were converged saddles that lead to the products, and those were at most 0.5 eV lower.", "As a test of the program alone, VASP made r²SCAN+rVV10 single points on the same structures for 1099 steps of smaller fragments without spin. Its barriers differed from our DFT code's by a mean 0.004 eV (0.6% of their mean size), and by at most 0.03."], "outcome": "The top is a saddle that was converged on DFT's forces, with a negative curvature along its mode. DFT relaxations from its two sides gave the structures before and after it. Those could stop at 0.05 eV/Å, so either may be a shelf and no true minimum.", "top_above_the_reactants_eV": {"rev-vdW-DF2": 0.35, "r²SCAN+rVV10": 0.32, "optB88-vdW": 0.38, "RPBE": 0.38, "range": "0.06 eV, 17% of their mean size (0.06 eV without RPBE)"}, "top_above_the_free_molecule_eV": {"rev-vdW-DF2": -0.55, "r²SCAN+rVV10": -0.71, "optB88-vdW": -0.59, "RPBE": 0.08, "range": "0.79 eV, 164% of their mean size (0.16 eV without RPBE)", "signs": "differ, but only by RPBE's"}, "reaction_energy_eV": {"rev-vdW-DF2": -1.38, "r²SCAN+rVV10": -1.71, "optB88-vdW": -1.56, "RPBE": -1.59, "range": "0.33 eV, 21% of their mean size (0.33 eV without RPBE)", "signs": "agree"}, "rates": {"about": "By transition-state theory, at kT/h over the highest in free energy of the top and the two sides, with no tunnelling, diffusion or count of equivalent paths. Where two fragments meet, a constant is per site, and is to be multiplied by both coverages. The adsorbate's atoms vibrate harmonically on a rigid slab, with imaginary modes and those under 50 cm⁻¹ raised to that, which understates the entropy of what is loosely bound.", "°C": [200, 300, 400], "forward": {"rev-vdW-DF2_zero_point_change_to_the_top_eV": -0.15, "rev-vdW-DF2_prefactor_over_the_top_at_300_°C_per_s": "3.4e+12", "log10_rate_constant_per_s": {"rev-vdW-DF2": [10.4, 10.8, 11.1], "r²SCAN+rVV10": [10.6, 11.0, 11.2], "optB88-vdW": [10.1, 10.5, 10.8], "RPBE": [10.0, 10.5, 10.8], "range": [0.6, 0.5, 0.4], "range_without_RPBE": [0.5, 0.5, 0.4]}}, "backward": {"rev-vdW-DF2_zero_point_change_to_the_top_eV": 0.03, "rev-vdW-DF2_prefactor_over_the_top_at_300_°C_per_s": "1.1e+12", "log10_rate_constant_per_s": {"rev-vdW-DF2": [-6.6, -3.4, -1.1], "r²SCAN+rVV10": [-9.9, -6.1, -3.4], "optB88-vdW": [-9.0, -5.3, -2.7], "RPBE": [-9.3, -5.6, -3.0], "range": [3.3, 2.7, 2.3], "range_without_RPBE": [3.3, 2.7, 2.3]}}, "from_the_gas": {"about": "Of an ideal gas that is trapped at every collision, and then either leaves or takes this step, on 15 sites a nm².", "collisions_per_site_and_s_at_10_Pa": [14000.0, 13000.0, 12000.0], "log10_chance_per_collision": {"rev-vdW-DF2": [0.0, 0.0, 0.0], "r²SCAN+rVV10": [0.0, 0.0, 0.0], "optB88-vdW": [0.0, 0.0, 0.0], "RPBE": [-3.5, -3.4, -3.4], "range": [3.5, 3.4, 3.4], "range_without_RPBE": [0.0, 0.0, 0.0]}}}, "in_rev-vdW-DF2": {"apart": {"CH3OH*": "O to 1 Hf", "CH3O*": "O to 1 Hf", "H*": "H to 1 Hf"}, "along_the_path": {"before": {"eV_against_the_top_on_the_structures_mesh": -0.34, "parting_O5–H6_Å": 0.98, "bonded": "O to 1 Hf"}, "top": {"eV_against_the_top_on_the_structures_mesh": 0.0, "parting_O5–H6_Å": 1.25, "bonded": "O to 1 Hf; H to 1 Hf and 1 N"}, "after": {"eV_against_the_top_on_the_structures_mesh": -0.35, "parting_O5–H6_Å": 2.15, "bonded": "O to 1 Hf; H to 1 N"}}, "at_the_top": {"bonds_to_the_slab_Å": {"O5–Hf(s)": [2.22], "H6–N(s)": [1.31], "H6–Hf(s)": [2.23]}, "own_bonds_Å": {"C1–H2": 1.1, "C1–H3": 1.11, "C1–H4": 1.1, "C1–O5": 1.42, "O5–H6": 1.25}, "bader_charge_e": -0.2, "bader_charges_e": {"C1": 0.52, "H2": -0.0, "H3": -0.04, "H4": 0.0, "O5": -1.17, "H6": 0.5}, "work_function_eV": {"clean": 2.87, "with_it": 2.81}, "d_band_centre_of_the_bonded_atoms_when_clean_eV": 1.44, "largest_move_of_a_slab_atom_Å": 0.13, "wavenumbers_cm-1": "1114i 49 95 111 187 294 385 1035 1093 1138 1184 1416 1428 1440 1499 2814 2931 2969", "structure_Å": "C1 0.00 0.00 2.99; H2 1.04 -0.24 3.27; H3 0.00 1.05 2.63; H4 -0.63 -0.06 3.89; O5 -0.47 -0.90 2.00; H6 -1.32 -0.41 1.23; Hf(s) 0.32 -1.22 -0.05; N(s) -1.84 -0.13 0.06"}}, "notes": ["No barrier was sought between the gas and its adsorbed state."], "run_times": ["a search for a fragment's poses with the learned potential PET-MAD (86 atoms): 228 s on 16 vCPUs (Intel Xeon).", "a search for a step's saddles with the learned potential PET-MAD (86 atoms): 1,306 s on 16 vCPUs (Intel Xeon).", "rev-vdW-DF2 search for a saddle and its ends in our DFT code, with the learned potential PET-MAD choosing the steps (86 atoms): 357 s on 16 vCPUs (AMD EPYC).", "rev-vdW-DF2 relaxation of a slab in our DFT code (80 atoms): 41 s on 16 vCPUs (AMD EPYC).", "rev-vdW-DF2 single point on a slab in our DFT code, with a search for lower electronic states, 3 runs (80 to 86 atoms): 50 to 2,581 s each on 16 vCPUs (AMD EPYC, Intel Xeon).", "r²SCAN+rVV10 single point on a slab in our DFT code, with a search for lower electronic states, 2 runs (80 to 86 atoms): 185 to 474 s each on 16 vCPUs (AMD EPYC, Intel Xeon).", "optB88-vdW single point on a slab in our DFT code, with a search for lower electronic states, 2 runs (80 to 86 atoms): 68 to 94 s each on 16 vCPUs (AMD EPYC).", "RPBE single point on a slab in our DFT code, with a search for lower electronic states, 2 runs (80 to 86 atoms): 60 to 92 s each on 16 vCPUs (AMD EPYC, Intel Xeon).", "searches for saddles and their ends with a learned potential, and not DFT (86 atoms): 10 s on one shared H100.", "rev-vdW-DF2 force constants of an adsorbate by finite differences in our DFT code (86 atoms): 721 s on 16 vCPUs (AMD EPYC)."]}